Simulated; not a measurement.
{"formula": "Ti3Se4", "space_group": "C2/m", "property": "phonon-limited electrical resistivity", "method": {"name": "An attempt at harmonic phonons and their coupling to the electrons by linear response in r²SCAN, without spin–orbit coupling, and then at the Boltzmann equation, whose result our own script scales to the converged plasma energy", "program": "dft", "known_error": "In our tests it gave 0.35 to 1.6 times the measured resistivities of 37 compounds, and typically 0.85 times."}, "notes": ["Spin fluctuations are left out, and if they are strong here they would add to the resistivity.", "The remaining notes are on the crystal's structure and ground state.", "A real form can lie above another if it is made at high pressure or temperature. DFT can also misrank two forms, as r²SCAN puts rutile above anatase, and hcp Co above bcc.", "Without a U, r²SCAN can turn an insulating sulfide or selenide with moments into a metal, as r²SCAN did GaV₄S₈ in our tests, though most such metals had no gap in HSE06 either.", "r²SCAN can give a metal moments that are too large, or that the real one lacks, and can choose the wrong order."], "caution": "Some of these results are doubtful; see the notes after them.", "values": {"resistivity_300K_microohm_cm": null}, "structure": {"cell": {"a": 13.638, "b": 3.614, "c": 6.459, "beta": 117.57}, "sites": [["Ti", "2a", 0, 0, 0], ["Ti", "4i", 0.2523, 0, 0.2944], ["Se", "4i", 0.1133, 0, 0.4523], ["Se", "4i", 0.3656, 0, 0.0292]], "relaxed_in": "r²SCAN", "starting_structure": "a calculated one from the Materials Project"}, "ground_state": {"method": "r²SCAN", "program": "dft", "energy_above_hull_meV_per_atom": 10, "magnetic_order": "antiferromagnetic", "kind_of_order_is_decided_in_this_method": false}, "notes_on_the_results": {"notes": ["No value is given. The ground state has moments, which a run in PBEsol didn't keep, and this calculation is of the crystal without them.", "The run's numbers follow all the same. They may be far off.", "The DFT code relaxed the crystal again in r²SCAN, where its volume is 2.7% smaller and its cell's proportions change by 2%. Linear response gave its harmonic phonons and their coupling to the electrons, on a mesh that stands for a supercell 11 Å wide. The electrons' smearing of 0.4 eV, with which the phonons were calculated, can hide a weak charge-density wave. For the sums over the Fermi surface, the phonons and their coupling were interpolated onto a much denser mesh.", "By the Boltzmann equation, phonons give a perfect crystal 171 μΩ cm at 300 K, as the inverse of its mean conductivity. Its principal values are 127 along b, 130 at 53° to c and 501 at 24° to a.", "Carriers, in r²SCAN: a plasma energy of 2.17 eV, 0.79 states per eV per atom at the Fermi level, and a root mean square speed of 0.21 × 10⁶ m/s. The plasma energy is a root mean square over directions. Its principal values are 1.24 at 25° to a, 2.44 at 53° to c and 2.57 along b.", "Scattering: λ = 0.68, and λ_tr = 0.72 with each collision counted by how much it turns the current. Half of λ_tr comes from phonons under 13.5 meV. The lifetime, by Drude's formula, is 6.10 fs.", "In μΩ cm, the resistivity is 1207 λ_tr over the square of the plasma energy in eV, times 0.96 for how fully 300 K excites the phonons, and times 0.96 for the rest: the current favours the states that scatter least, and the bands change within kT of the Fermi level. With only the temperature and the phonons' excitation changed, as in Ziman's formula, it rises by 0.360% per K at 300 K, and falls to 29 μΩ cm at 77 K, where that formula errs high. Half of the resistivity at 77 K comes from phonons under 11.6 meV.", "The mean free path, weighted by the current, is 1.60 nm. That is so short that a real crystal's resistivity would begin to saturate, below this value. A square wire 8 nm wide along b, the best of three directions at right angles, would have 141 μΩ cm, if its walls scatter every electron diffusely. Wires in other directions may differ: in our two tests on cubic metals, they gave up to 7% more in NiAl, and about twice as much in ReO₃.", "By Drude's formula, the resistivity is scaled from the plasma energy on the Fermi surface's mesh to the converged one. The mean free path isn't scaled, and its change with the mesh isn't given. With an eighth of the points on the mesh for the Fermi surface, the resistivity comes out within 1%, and changes by up to 4% along single directions, and the wire's differs by 2%. The full mesh's density of states is within 3% of the converged one. The phonons' own mesh wasn't refined. At q = (0.5, 0.5, 0), q = (0.5, 0.5, −0.5), q = (1, 0, 0) and q = (1, 0, −0.5) in the reciprocal axes of the cell that is given, where a distortion would double the primitive cell, the phonons are merely interpolated, so an instability there could be missed.", "The remaining notes are on the crystal's structure and ground state.", "The crystal lies 10 meV per atom above another structure of this formula, one from the Materials Project in space group P6_3/m.", "The magnetic order is undecided, since the lowest states are too close to rank with confidence."]}, "run_times": {"this_property": ["r²SCAN single point (7 atoms, 64 k-points): 7 s on 4 vCPUs (AMD EPYC).", "r²SCAN single point (7 atoms, 768 k-points): 11 s on 16 vCPUs (AMD EPYC).", "r²SCAN relaxation (7 atoms, 288 k-points, 6 steps): 13 s on 16 vCPUs (AMD EPYC).", "r²SCAN DFPT electron–phonon coupling with its ground state, Boltzmann resistivity and Eliashberg equations (7 atoms, 270 k-points, 10-point q-mesh, 5,120-point fine k- and q-mesh): 2.4 h on 60 vCPUs (Intel Xeon).", "Together these used 142 vCPU-hours."]}}